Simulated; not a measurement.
{"formula": "KB3H8", "space_group": "P2_1/m", "property": "effective masses", "method": {"name": "r²SCAN without spin–orbit coupling or phonons, as the bare bands' conductivity masses, averaged over each edge's carriers at 300 K", "program": "The DFT code and BoltzTraP2 26.3.1", "known_error": "In our tests against HSE06 with spin–orbit coupling, r²SCAN's mean masses were 8% off for the electrons of 12 semiconductors and 13% off for the holes of nine, which were mostly too light."}, "notes": ["A carrier's mass is the harmonic mean over directions.", "The distance to the next band is the least at one k-point, among the states within 0.1 eV of the edge.", "Coordinates of k are in the reciprocal axes of the conventional cell.", "The remaining notes are on the crystal's structure and ground state.", "The gap in r²SCAN is typically 20 to 30% too narrow, by our tests."], "values": {"electron_mass_mₑ": 1.5, "electron_masses_by_direction_mₑ": {"at 19° from [101]": 1.2, "along b": 1.3, "at 21° from a": 2.2}, "electron_density_of_states_mass_mₑ": 4.1, "effective_density_of_conduction_states_at_300_K_per_cm3": 2.1e+20, "conduction_bottom_at": "near k = (0.33, 0.42, −0.44)", "distance_to_the_next_conduction_band_eV": 0.0, "hole_mass_mₑ": 2.2, "hole_masses_by_direction_mₑ": {"along b": 1.5, "along [101]": 1.7, "at 3° from [10−1]": 8.5}, "hole_density_of_states_mass_mₑ": 2.7, "effective_density_of_valence_states_at_300_K_per_cm3": 1.1e+20, "valence_top_at": "zone-boundary point k = (0.5, 0, −0.5)", "distance_to_the_next_valence_band_eV": 0.14}, "structure": {"cell": {"a": 5.204, "b": 8.036, "c": 5.648, "beta": 93.39}, "sites": [["K", "2e", 0.2301, 0.25, 0.3969], ["B", "2e", 0.6265, 0.25, 0.948], ["B", "4f", 0.2097, 0.6383, 0.2683], ["H", "2e", 0.3948, 0.25, 0.9264], ["H", "2e", 0.7154, 0.25, 0.1496], ["H", "4f", -0.0051, 0.5845, 0.2305], ["H", "4f", 0.329, 0.5741, 0.1034], ["H", "4f", 0.3224, 0.5874, 0.4464]], "relaxed_in": "r²SCAN", "starting_structure": "a measured one from the Crystallography Open Database"}, "ground_state": {"method": "r²SCAN", "program": "dft", "energy_above_hull_meV_per_atom": 55, "magnetic_order": "none"}, "run_times": {"this_property": ["r²SCAN single point with band energies, 5 runs (24 atoms, 36 k-points): from 6 s (bands at 78 k-points) to 11 s (bands at 320 k-points) on 16 vCPUs, summing to 45 s.", "r²SCAN single point with band energies, 2 runs (24 atoms, 36 k-points): 8 s (bands at 1 k-point) and 9 s (bands at 25 k-points) on 4 vCPUs (AMD EPYC).", "BoltzTraP2, band interpolation and Boltzmann transport (24 atoms, 7 bands, 612 irreducible k-points): 28 s on 4 vCPUs (Intel Xeon).", "Together these used 15 vCPU-minutes."]}}